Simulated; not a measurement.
{"formula": "Tl3PaU3Te8", "space_group": "R-3m", "property": "Bader charges", "method": {"name": "r²SCAN+rVV10, with Bader's analysis of the density", "program": "our DFT code", "known_error": "In our tests on over 100 crystals, our DFT code's and VASP's mean charges of an element differed by 0.01 e in the median, and by about 0.3 e at most, in perchlorates, where our DFT code's match a calculation with all the electrons."}, "notes": ["A Bader charge is not an oxidation state: in a salt it's usually smaller, and in an alloy it also counts how the atoms share the space.", "Our own script averages the atoms' charges, and gives any maximum of the density on a bond between two like atoms of a non-metal or metalloid to those atoms.", "Electrons between the atoms, as in an electride, count as an atom's unless the density has a maximum there.", "The values leave out spin–orbit coupling.", "The remaining notes are on the crystal's structure and ground state.", "Few compounds of Pa have been made, so a missing competing phase is likelier than usual.", "A partly filled 5f shell has several states in r²SCAN, and a calculation can end in one that is up to 0.1 eV per atom above the lowest, with another gap and another ranking of the magnetic orders. In our tests, r²SCAN's volumes for metals with moments on uranium, plutonium or americium ran from 6% too small to 15% too large.", "The ground state's moments on protactinium and uranium are the spins alone, without the orbital moments that spin–orbit coupling brings. The real moments on protactinium and uranium, and their order, may be quite different, and in many such metals they vanish.", "DFT can miss strong correlation in the 5f bands of protactinium and uranium, so the real states at the Fermi level may be quite different.", "r²SCAN+rVV10 can give a metal moments that are too large, or that the real one lacks, and can choose the wrong order."], "caution": "The crystal's structure or ground state is in some doubt; see the notes after the results.", "structure": {"cell": {"a": 8.864, "c": 24.581}, "sites": [["Tl", "9d", 0.5, 0, 0.5], ["Pa", "3a", 0, 0, 0], ["U", "9e", 0.5, 0, 0], ["Te", "6c", 0, 0, 0.2588], ["Te", "18h", 0.1649, 0.8351, 0.0735]], "relaxed_in": "r²SCAN+rVV10", "starting_structure": "a calculated one from the Alexandria database"}, "values": {"mean_charges_e": {"Tl": 0.5, "Pa": 1.85, "U": 1.67, "Te": -1.04}, "mean_basin_volumes_Å3": {"Tl": 32.5, "Pa": 23.6, "U": 24.2, "Te": 44.5}}, "ground_state": {"method": "r²SCAN+rVV10", "program": "our DFT code", "energy_above_hull_meV_per_atom": 28, "magnetic_order": "antiferromagnetic", "kind_of_order_is_decided_in_this_method": false}, "notes_on_the_results": {"notes": ["The remaining notes are on the crystal's structure and ground state.", "The magnetic order is undecided, since a further order might lie lower by a rougher run, and the search that included it couldn't be completed.", "Spin–orbit coupling takes the ground state's density of states at the Fermi level from 0.37 to 0.49 per eV per atom."]}, "run_times": {"this_property": ["Our DFT code, r²SCAN+rVV10 single point with Bader charges (30 atoms, 98 k-points, spin-polarised): 18 min on 16 vCPUs (Intel Xeon)."]}}